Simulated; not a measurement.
{"formula": "Ag2HgSiSeS3", "space_group": "Cm", "property": "Seebeck coefficient against doping and temperature", "of": {"carriers": "electrons"}, "method": {"name": "Boltzmann equation at a constant relaxation time, on HSE06's bands with spin–orbit coupling, as our own script fitted them to its levels and r²SCAN's", "program": "The DFT code and BoltzTraP2 26.3.1", "known_error": "In our tests on 16 doped crystals with gaps under 1 eV in r²SCAN, it missed 66 measured coefficients by 20 μV/K in the median, and nine in ten by under 70."}, "notes": ["BoltzTraP2 interpolated the bands from 410 k-points that symmetry leaves distinct, and misses further points near the edges by about 1 meV.", "Each mass is that of one parabolic band with as many electrons and the same conductivity or Seebeck coefficient.", "The values without an axis are for grains of all orientations side by side. In so low a symmetry the axes are the conductivity's principal ones, which are found anew at each doping and temperature.", "While one sign of carrier conducts, the coefficient depends on how the relaxation time changes with energy, and not on its length. The second set of values has scattering in proportion to the density of states, which in doped crystals missed measurements by more, nearly always falling short, and sometimes had the wrong sign.", "Doping only moves the Fermi level in the static crystal's bands, which is crude at 10²¹ per cm³. Phonon drag and polarons are left out, and whether the crystal can be so doped or so heated isn't calculated.", "The remaining notes are on the crystal's structure and ground state.", "r²SCAN puts Cu's and Ag's filled d levels too high, so such a compound's gap is typically 0.6 to 1.1 eV too narrow, and can close."], "caution": "Some of these results are doubtful; see the notes after them.", "structure": {"cell": {"a": 8.042, "b": 7.894, "c": 7.048, "beta": 124.17}, "sites": [["Ag", "4b", 0, 0.2235, 0], ["Hg", "2a", 0.4658, 0, 0.4936], ["Si", "2a", 0.9671, 0, 0.4786], ["Se", "2a", 0.3106, 0, 0.7364], ["S", "2a", 0.8572, 0, 0.6923], ["S", "4b", 0.3718, 0.2835, 0.2588]], "relaxed_in": "r²SCAN", "starting_structure": "a calculated one from the Open Quantum Materials Database"}, "values": {"net_doping_per_cm3": [1e+18, 1e+19, 1e+20, 1e+21], "seebeck_coefficient_microvolt_per_K": {"300 K": [-289, -118, -33, null], "600 K": [-381, -194, -67, null], "900 K": [-440, -249, -106, null]}, "seebeck_coefficient_with_scattering_by_density_of_states_microvolt_per_K": {"300 K": [-238, -79, -11, null], "600 K": [-325, -142, -24, null], "900 K": [-377, -187, -38, null]}, "seebeck_coefficient_by_axis_microvolt_per_K": {"best conducting": {"300 K": [-290, -119, -34, null], "600 K": [-383, -196, -70, null], "900 K": [-444, -252, -112, null]}, "second": {"300 K": [-290, -119, -33, null], "600 K": [-382, -195, -69, null], "900 K": [-442, -251, -109, null]}, "third": {"300 K": [-288, -116, -30, null], "600 K": [-378, -190, -60, null], "900 K": [-433, -241, -89, null]}}, "conductivity_over_relaxation_time_1e18_per_ohm_m_s": {"300 K": [0.13, 1.3, 10, null], "600 K": [0.12, 1.2, 9.7, null], "900 K": [0.12, 1.1, 9.4, null]}, "conductivity_over_relaxation_time_by_axis_1e18_per_ohm_m_s": {"best conducting": {"300 K": [0.16, 1.5, 12, null], "600 K": [0.15, 1.5, 12, null], "900 K": [0.14, 1.4, 12, null]}, "second": {"300 K": [0.14, 1.3, 11, null], "600 K": [0.13, 1.3, 10, null], "900 K": [0.12, 1.2, 10, null]}, "third": {"300 K": [0.1, 0.98, 7.1, null], "600 K": [0.095, 0.91, 6.8, null], "900 K": [0.086, 0.83, 6.4, null]}}, "undoped_seebeck_coefficient_microvolt_per_K": {"900 K": -508}, "undoped_seebeck_coefficient_with_scattering_by_density_of_states_microvolt_per_K": {"900 K": -736}, "undoped_seebeck_coefficient_by_axis_microvolt_per_K": {"best conducting": {"900 K": -320}, "second": {"900 K": -600}, "third": {"900 K": -683}}, "undoped_conductivity_over_relaxation_time_1e18_per_ohm_m_s": {"900 K": 0.0018}, "undoped_conductivity_over_relaxation_time_by_axis_1e18_per_ohm_m_s": {"best conducting": {"900 K": 0.0022}, "second": {"900 K": 0.0021}, "third": {"900 K": 0.0012}}, "undoped_carriers_of_each_sign_per_cm3": {"900 K": 1.3e+16}, "fermi_level_above_the_conduction_band_bottom_eV": {"300 K": [-0.02, 0.07, 0.32, null], "600 K": [-0.1, 0.04, 0.31, null], "900 K": [-0.2, -0.01, 0.29, null]}, "conductivity_mass_in_electron_masses": {"300 K": [0.21, 0.22, 0.28, null], "600 K": [0.23, 0.23, 0.29, null], "900 K": [0.24, 0.25, 0.3, null]}, "seebeck_mass_in_electron_masses": {"300 K": [0.2, 0.21, 0.23, null], "600 K": [0.21, 0.21, 0.25, null], "900 K": [0.22, 0.23, 0.28, null]}, "highest_power_factor_over_relaxation_time_1e10_W_per_m_K2_s": {"300 K": 1.8, "600 K": 6.6, "900 K": 17}, "doping_at_that_power_factor_per_cm3": {"300 K": 8e+18, "600 K": 2e+20, "900 K": 3e+20}, "seebeck_coefficient_at_that_power_factor_microvolt_per_K": {"300 K": -133, "600 K": -58, "900 K": -88}, "with_a_coefficient_of_at_least_100_microvolt_per_K": {"highest_power_factor_over_relaxation_time_1e10_W_per_m_K2_s": {"600 K": 5.0, "900 K": 11}, "doping_at_that_power_factor_per_cm3": {"600 K": 3e+19, "900 K": 1e+20}, "seebeck_coefficient_at_that_power_factor_microvolt_per_K": {"600 K": -131, "900 K": -101}}, "gap_of_these_bands_eV": 1.33}, "ground_state": {"method": "r²SCAN", "program": "dft", "energy_above_hull_meV_per_atom": 29, "magnetic_order": "none"}, "notes_on_the_results": {"notes": ["The bands are r²SCAN's, corrected by a fit to HSE06's own levels at 42 k-points. Near the edges the fit misses a point that is left out of it by about 2 meV, on average.", "The bands have a gap of 1.33 eV, against a gap of 0.68 eV in r²SCAN with spin–orbit coupling.", "Within 0.3 eV of their bottom, the conduction bands have minima at Γ (one valley).", "The undoped values hang on the gap, and the coefficient above all on the assumption that electrons and holes have the same relaxation time. At 900 K they hold only for a perfect crystal, since a real one's defects can outnumber so few carriers. At 300 and 600 K the gap is too wide for the sums to give them.", "A null Seebeck coefficient at one doping is where the Fermi level would lie over 0.5 eV beyond the gap, which wasn't calculated.", "The highest power factor is sought among the dopings of 10¹⁷ to 10²¹ per cm³ that give the coefficient the carriers' own sign, and leave the Fermi level within 0.5 eV of the gap. At 600 and 900 K it is still rising at one of those limits. At 600 and 900 K its coefficient is under 100 μV/K in size, so the carriers' own conduction of heat would leave a poor thermoelectric."]}, "run_times": {"this_property": ["r²SCAN+SOC single point with band energies, 8 runs (8 atoms, 100 k-points): from 16 s (bands at 5 k-points) to 53 s (bands at 150 k-points) on 16 vCPUs (AMD EPYC), summing to 4.1 min.", "Gaussian-process model of a hybrid's correction to the bands, 3 runs: 2 to 4 s each on 4 vCPUs (Intel Xeon), summing to 9 s.", "HSE06+SOC single point with band energies, 2 runs (8 atoms, 3×3×3 k-mesh, light settings): 2.5 min (bands at 14 k-points) and 2.9 min (bands at 18 k-points) on 16 vCPUs (AMD EPYC).", "BoltzTraP2, band interpolation and Boltzmann transport (8 atoms, 10 bands, 410 irreducible k-points): 32 s on 4 vCPUs (Intel Xeon).", "BoltzTraP2, band interpolation and search for valleys (8 atoms, 10 bands, 410 irreducible k-points): 26 s on 4 vCPUs (Intel Xeon).", "Together these used 2.6 vCPU-hours."]}}